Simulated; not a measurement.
{"formula": "ZnRuO4", "space_group": "P2/c", "property": "lattice thermal conductivity", "of": {"temperature_K": 300}, "method": {"name": "the phonons' Boltzmann equation with three-phonon, four-phonon and isotope scattering but none by electrons or spins, and wave-like tunnelling between branches, on forces from r²SCAN", "program": "The DFT code, phono3py 4.13 and FourPhonon 1.3, with our own scripts for the force constants", "known_error": "In our test of r²SCAN near 300 K on 44 crystals that are bonded in three dimensions, it lay typically 13% above single crystals' measured values and 50% above polycrystals', and one in ten was off by a factor of 2. None of those was a metal or a magnet, or held hydrogen."}, "notes": ["The crystal is taken as perfectly ordered, and any mixing of its elements on one kind of site, as in a solid solution, would usually lower the conductivity, and greatly if their masses differ widely.", "The conductivity is a mean over directions, for the perfect lattice as it is at 0 K, whether or not that survives to this temperature.", "The force constants were fitted to the forces in 56 randomly displaced supercells, without the long-range forces of Born charges, for which the crystal's gap in r²SCAN is too narrow.", "The strongest bonds set the cubic forces' share, which says little of a loosely held atom.", "The carriers' medians are weighted by the heat that each mode carries, and that of the free path needn't be the product of the other two. These medians follow whichever modes still carry the heat, so more scattering can raise them.", "The carriers' speed along a direction is only its part that way, and the figures that name no direction are of the mean.", "Branches are counted from the lowest at each wavevector.", "The phonons' mesh has 729 wavevectors, and a listed mode's share of the heat is that of all its equivalent wavevectors together. The modes nearest Γ also stand for the longer waves that the mesh misses, so their shares, and those of the lowest frequencies, depend on the mesh.", "Tunnelling between branches is in the conductivity, and is left out of the shares of the heat and of the medians.", "The grains' walls are taken to scatter every phonon. The values by axis within one grain have the bulk crystal's tunnelling.", "As calculated, the crystal has no gap, or one of under 0.1 eV. Heat that electrons carry, which is most of a good metal's, is left out, and so is their scattering of phonons.", "An element's sites are numbered in the order in which the structure lists them.", "The heat capacity and the diffusivity too are the vibrations' alone.", "Wavevectors q are in the reciprocal axes of the conventional cell.", "The remaining notes are on the crystal's structure and ground state.", "r²SCAN can choose the wrong magnetic order, or give one to a crystal that really has none."], "caution": "The crystal's structure or ground state is in some doubt; see the notes after the results.", "values": {"conductivity_W_per_m_K": 5.1, "conductivity_by_axis_W_per_m_K": {"a": 4.3, "b": 3.5, "c": 7.5}, "isotopically_pure_conductivity_W_per_m_K": 5.2, "conductivity_in_100_nm_grains_W_per_m_K": 3.9, "conductivity_by_axis_within_one_100_nm_grain_W_per_m_K": {"a": 3.4, "b": 2.6, "c": 5.8}, "frequency_below_which_heat_is_carried_in_100_nm_grains_cm-1": {"50%": 93, "90%": 276}, "percent_of_heat_by_the_lowest_three_branches_in_100_nm_grains": 65, "lattice_thermal_diffusivity_mm2_per_s": 1.7, "isochoric_heat_capacity_MJ_per_m3_K": 2.98, "heat_carriers": {"median_free_path_nm": 18, "median_speed_km_per_s": 2.9, "median_lifetime_ps": 5.0, "percent_of_heat_capacity_that_carries_half_the_heat": 1.2}, "heat_carriers_along_the_best_direction": {"median_speed_km_per_s": 2.6, "median_lifetime_ps": 4.8, "percent_of_heat_capacity_that_carries_half_the_heat": 0.88}, "heat_carriers_along_the_worst_direction": {"median_speed_km_per_s": 2.0, "median_lifetime_ps": 6.9, "percent_of_heat_capacity_that_carries_half_the_heat": 0.39}, "frequency_below_which_heat_is_carried_cm-1": {"50%": 78, "90%": 251}, "percent_of_heat_by_frequency_cm-1": {"0 to 50": 24, "50 to 100": 41, "100 to 150": 16, "150 to 200": 5, "200 to 250": 5, "250 to 300": 4, "300 to 350": 2, "over 350": 5}, "percent_of_heat_by_branch": {"1": 24, "2": 24, "3": 25, "4": 3, "5": 2, "6": 2, "7 to 36": 20}, "modes_that_carry_the_most_heat": [{"branch": 3, "at": "q = (0, 0, 1/9)", "equivalent_wavevectors": 2, "frequency_cm-1": 51, "speed_km_per_s": 6.7, "lifetime_ps": 26, "percent_of_heat": 3.9}, {"branch": 3, "at": "q = (0, 1/9, 1/9)", "equivalent_wavevectors": 4, "frequency_cm-1": 66, "speed_km_per_s": 6.3, "lifetime_ps": 13, "percent_of_heat": 2.9}, {"branch": 3, "at": "q = (1/9, 0, 0)", "equivalent_wavevectors": 2, "frequency_cm-1": 47, "speed_km_per_s": 5.6, "lifetime_ps": 22, "percent_of_heat": 2.7}, {"branch": 3, "at": "q = (0, 1/9, 0)", "equivalent_wavevectors": 2, "frequency_cm-1": 41, "speed_km_per_s": 6.1, "lifetime_ps": 23, "percent_of_heat": 2.5}, {"branch": 2, "at": "q = (0, 1/9, 1/9)", "equivalent_wavevectors": 4, "frequency_cm-1": 33, "speed_km_per_s": 3.3, "lifetime_ps": 38, "percent_of_heat": 2.3}, {"branch": 1, "at": "q = (1/9, 1/9, 0)", "equivalent_wavevectors": 4, "frequency_cm-1": 27, "speed_km_per_s": 2.5, "lifetime_ps": 46, "percent_of_heat": 1.8}, {"branch": 3, "at": "q = (1/9, 1/9, 0)", "equivalent_wavevectors": 4, "frequency_cm-1": 62, "speed_km_per_s": 5.5, "lifetime_ps": 7.1, "percent_of_heat": 1.3}, {"branch": 2, "at": "q = (0, 1/9, 0)", "equivalent_wavevectors": 2, "frequency_cm-1": 24, "speed_km_per_s": 3.5, "lifetime_ps": 35, "percent_of_heat": 1.3}], "heat_capacity_weighted_anharmonic_linewidth_percent_of_frequency": 2.5, "cubic_forces_at_classical_thermal_displacements_percent_of_harmonic": 16, "four_phonon_percent_of_heat_carrying_phonons_scattering": 6, "tunnelling_percent_of_conductivity": 7}, "structure": {"cell": {"a": 4.575, "b": 5.546, "c": 5.027, "beta": 92.31}, "sites": [["Zn", "2e", 0, 0.1709, 0.25], ["Ru", "2f", 0.5, 0.6625, 0.25], ["O", "4g", 0.2374, 0.1314, 0.6033], ["O", "4g", 0.2838, 0.3869, 0.0706]], "relaxed_in": "r²SCAN", "starting_structure": "a calculated one from the Open Quantum Materials Database"}, "ground_state": {"method": "r²SCAN", "program": "dft", "energy_above_hull_meV_per_atom": 45, "magnetic_order": "antiferromagnetic"}, "notes_on_the_results": {"notes": ["The forces are those of the antiferromagnetic state that was calculated, at 0 K. Its spins then have less symmetry than the crystal, so the fit averages the force constants over their domains, and misses the harmonic forces by 3.7%. Heat that the spins carry is left out, and so is their scattering of phonons. That scattering would lower the lattice's part, above all where the spins are disordered. In our test at 300 K, MnF₂, MnO and MnTe, and NiO and Fe₂O₃ with a U, came out at 0.7 to 1.4 times their measured conductivities, but Cr₂O₃ at 3.4 times.", "The conductivity would be 7% higher without four-phonon scattering, and unchanged in the relaxation-time approximation.", "Our own correction for the longest sound waves, which phono3py's mesh samples poorly, gives 12% of the conductivity.", "Tunnelling isn't calculated again for the mean values without four-phonon scattering, with one isotope of each element and in grains, but is held at 0.36 W/(m K).", "By the fitted force constants, the lowest optical mode at Γ is 116 cm⁻¹, moving the atoms mostly along a, with 49% of its kinetic energy on Ru, 28% on Zn and 23% on O (14% on O1); and the lowest mode of the waves that double the cell, at q = (0, 1/2, 0), is 71 cm⁻¹, moving the atoms mostly along a, with 46% of its kinetic energy on Ru, 29% on Zn and 25% on O (16% on O2).", "A separate calculation of its harmonic spectrum, by frozen waves, found no imaginary mode at its own wavevectors.", "The remaining notes are on the crystal's structure and ground state.", "In its magnetic order, a distortion strains the crystal by up to 0.2% and shifts atoms by up to 0.01 Å, which is averaged out in the structure that is given.", "Without a U, the gap in r²SCAN of a compound with moments on an open d shell can be several times too narrow.", "The ground state leaves out spin–orbit coupling, which is strong on Ru, and can change or remove the moments, and with them the order and any gap."]}, "run_times": {"this_property": ["Drawing of randomly displaced supercells: 2 s on 4 vCPUs (AMD EPYC).", "r²SCAN single point, 62 runs (spin-polarised): from 92 s (72 atoms, 36 k-points) to 6.1 min (120 atoms, 36 k-points) on 16 vCPUs (AMD EPYC), summing to 3.5 h.", "phono3py and FourPhonon, phonon Boltzmann transport with three-phonon scattering and randomly sampled four-phonon processes, after a fit of force constants to given forces (12 atoms, 729 three-phonon q-points): 7.7 min on 16 vCPUs (Intel Xeon).", "Together these used 58 vCPU-hours."]}}